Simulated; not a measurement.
{"formula": "SrNbSi2O7", "space_group": "C2", "property": "relaxed structure and formation energy", "method": {"name": "r²SCAN", "program": "dft", "known_error": "On oxides and halides in our tests, it missed measured formation enthalpies by 0.07 eV per atom and volumes by 1% on average. Its competing phases and elements may have used any of our builds. Put on one zero, their energies agreed within 0.13 meV per atom in nine of ten, but about one magnetic run in fifty ended in another state."}, "notes": ["A learned potential took the relaxation's first steps, and DFT finished it. No distortion of lower symmetry was looked for, except any that an order of spins or orbitals brings, so the crystal may be unstable against one.", "The hull is built from a list of measured and predicted phases of these elements, in the same method. Most of those were relaxed by a learned potential and then loosely by DFT, which in a few left the potential's cell as it was.", "In our tests the cohesive energies of 22 transition metals missed by 0.4 eV per atom on average, and a compound carries its elements' errors in proportion.", "A label such as O1 counts that element's sites, in the structure's order.", "Our list of phases has no other structure of this formula, so none was compared.", "r²SCAN can choose the wrong magnetic order, or give one to a crystal that really has none."], "caution": "Some of these results are doubtful; see the notes after them.", "values": {"formation_energy_eV_per_atom": -3.019, "energy_above_hull_meV_per_atom": 65, "cohesive_energy_eV_per_atom": 6.42, "band_gap_eV": 0.89, "gap_is_direct": false, "least_direct_gap_eV": 1.01, "density_g_per_cm3": 4.18, "volume_Å3_per_atom": 12.59, "magnetic_order": "ferromagnetic", "kind_of_order_is_decided_in_this_method": false, "net_moment_μB_per_formula_unit": 1.0, "dimensions_of_bonding": 3, "is_polar": true, "nearest_neighbours_Å": {"Si–O": 1.6, "Nb–O": 1.96, "Sr–O": 2.4}, "neighbours": {"Sr": "8 O (4 at 2.40 to 2.43 and 4 at 2.73 to 2.93 Å)", "Nb": "6 O (2 at 1.96, 2 at 2.11 and 2 at 2.16 Å) [NbO₆ octahedron, angles 82 to 105°]", "Si": "4 O at 1.60 to 1.67 Å [SiO₄ tetrahedron, angles 103 to 117°]", "O1": "2 Si at 1.67 Å (137° apart) and 2 Sr at 2.93 Å", "O2 and O4": "1 Si at 1.60 to 1.65 Å, 1 Nb at 1.96 to 2.16 Å and 1 Sr at 2.40 to 2.43 Å", "O3": "1 Si at 1.62 Å, 1 Nb at 2.11 Å (Si–O–Nb 153°) and 1 Sr at 2.73 Å"}, "shortest_distances_of_other_pairs_Å": {"Si–Si": 3.11, "Sr–Si": 3.3, "Nb–Si": 3.39, "Sr–Nb": 3.43}, "lowest_mixture_of_other_formulas": [{"formula": "SiO2", "space_group": "P3_221", "share_of_atoms": 0.351, "formation_energy_eV_per_atom": -3.021, "structure_is_from": "the Materials Project"}, {"formula": "SrSiO3", "space_group": "C2/c", "share_of_atoms": 0.325, "formation_energy_eV_per_atom": -3.271, "structure_is_from": "the Materials Project"}, {"formula": "SrNb2O6", "space_group": "P2_1/c", "share_of_atoms": 0.175, "formation_energy_eV_per_atom": -3.131, "structure_is_from": "the Materials Project"}, {"formula": "SrNb8O14", "space_group": "Pbam", "share_of_atoms": 0.149, "formation_energy_eV_per_atom": -2.769, "structure_is_from": "the Materials Project"}], "energy_above_that_mixture_meV_per_atom": 65}, "structure": {"cell": {"a": 6.96, "b": 8.612, "c": 4.672, "beta": 98.6}, "sites": [["Sr", "2a", 0, 0, 0], ["Nb", "2a", 0, 0.6016, 0], ["Si", "4c", 0.2109, 0.2758, 0.4279], ["O", "2b", 0, 0.2056, 0.5], ["O", "4c", 0.1387, 0.7821, 0.2772], ["O", "4c", 0.1763, 0.4358, 0.2456], ["O", "4c", 0.2134, 0.6403, 0.7779]], "relaxed_in": "r²SCAN", "before_relaxation": {"source": "a calculated one from the Alexandria database", "space_group": "C2", "cell": {"a": 7.02, "b": 8.739, "c": 4.729, "beta": 98.87}, "sites": [["Sr", "2a", 0, 0, 0], ["Nb", "2a", 0, 0.605, 0], ["Si", "4c", 0.2101, 0.2793, 0.4257], ["O", "2b", 0, 0.2097, 0.5], ["O", "4c", 0.1375, 0.7849, 0.2803], ["O", "4c", 0.1759, 0.4391, 0.2459], ["O", "4c", 0.2162, 0.6444, 0.7817]]}}, "notes_on_the_results": {"notes": ["Through its 8 O, Sr shares edges with 3 Nb and 2 Si, and corners with 2 Sr and 6 Si. Through its 6 O, Nb shares edges with 3 Sr, and corners with 6 Si. Through its 4 O, Si shares an edge with 1 Sr, and corners with 3 Sr, 3 Nb and 1 Si (Si–O–Si 137°).", "The formation energy is relative to fcc Sr (ferromagnetic in r²SCAN, unlike the real metal; the moments lower that metal by about 8 meV per Sr atom), bcc Nb, diamond Si and O₂ molecules.", "The magnetic order is undecided, since the lowest states are too close to rank with confidence.", "The gap depends on the order: in r²SCAN and on the same k-points, another state, with opposed spins and no net moment, has a gap that is 0.08 eV wider.", "The band gap is indirect, from the zone-boundary point k = (0, 1, 0.5) to the zone-boundary point k = (0, 1, 0). Both edges of the gap belong to the majority spin. The least direct gap within one spin lies at a point near k = (0.2, 0, 0.3). Here k is in the reciprocal axes of the conventional cell.", "Without a U, the gap in r²SCAN of a compound with moments on an open d shell can be several times too narrow."]}, "run_times": {"relaxation_and_ground_state": ["The learned potential PET-MAD, first guess at the structure, which DFT may not use (11 atoms): 11 s on 4 vCPUs (Intel Xeon).", "r²SCAN single point, 6 runs (11 atoms): from 10 s (144 k-points, light settings) to 20 s (160 k-points, spin-polarised, light settings) on 4 vCPUs (AMD EPYC), summing to 99 s.", "r²SCAN single point, 7 runs (spin-polarised): from 7 s (22 atoms, 72 k-points, light settings) to 33 s (22 atoms, 144 k-points) on 16 vCPUs (AMD EPYC), summing to 1.8 min.", "r²SCAN relaxation (11 atoms, 160 k-points, spin-polarised, 8 steps): 28 s on 16 vCPUs (AMD EPYC).", "r²SCAN single point with band energies, 2 runs (11 atoms, 288 k-points, spin-polarised): 16 s (bands at 30 k-points) and 27 s (bands at 266 k-points) on 16 vCPUs (AMD EPYC).", "Together these used 55 vCPU-minutes."]}}